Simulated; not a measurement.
{"material": "amorphous Al₅₆Si₂₆Zn₁₈ oxide", "family": "silicate glasses and oxynitrides", "design": {"base": "Al", "second": "Si", "second_percent": 26, "third": "Zn", "third_percent": 18, "fourth": null, "fourth_percent": 0, "nitrogen": 0}, "nominal_atomic_percent": {"Al": 22.05, "O": 60.63, "Si": 10.24, "Zn": 7.09}, "method": "One cell of this glass, which learned potentials quenched from the melt and DFT then relaxed. One cell's values scatter about the glass's. Springs kept the hot anions from pairing. So fast a quench leaves more disorder than a real glass has, and the composition may really crystallise or unmix. VASP then calculated the cells in r²SCAN+rVV10 at one k-point, without spin. A cell counts as relaxed if no force is over 0.15 eV/Å. A learned potential proposes how the ions follow a strain or a field, and directions in which it slides are pinned. That can leave one cell's modulus a fifth too high. The moduli are Voigt's averages, an upper bound. Neighbours are counted within 1.32 times the cation's usual distance to its three nearest anions, and their means are over the cations. The mean bond length averages each kind of bond's median. The formation energy is from the elements' crystals and molecules, whose runs had their own cutoff and k-meshes, with no correction. The electrons' responses are plain r²SCAN's. The spectrum is of independent electrons on a finer mesh, with the empty bands raised by HSE06's shift. Tauc's line is fitted where α is 30,000 to 200,000 per cm, and no gap is given where it ends well below the cells' lowest transitions. The index is at 633 nm, from ε∞ in a finite field, with that spectrum's dispersion.", "check_against_measurements": {"summary": "Against measurements on dense films and bulk glasses of oxides and oxynitrides, this method's mean error, and its root-mean-square error in a change, were: density 1% low and 5% (45 cases); Young's modulus 18% low and 21% (29 cases); index 1% high and 3% (34 cases); dielectric constant κ 3% low and 37% (76 cases); Tauc gap 13% low and 23% (31 cases, and 1 with no value). Over amorphous materials of all sorts, they were 1% high and 2% for 50 bond lengths, and 1% high and 13% for 53 coordination numbers. No formation energy or thermal conductivity was compared.", "properties": {"density": {"bar": "met", "least_change_taken_as_resolved": "12%"}, "Young's modulus": {"bar": "missed, with an error in a change of 21% (23% among films), against a bar of 11% and 64% for predicting no change", "least_change_taken_as_resolved": "26%"}, "refractive index": {"bar": "missed, with an error in a change of 4.1% among films, against a bar of 3.5% and 19% for predicting no change", "least_change_taken_as_resolved": "7%"}, "dielectric constant κ": {"bar": "missed, with an error in a change of 37% (45% among films), against a bar of 15% and 90% for predicting no change", "least_change_taken_as_resolved": "57%"}, "Tauc gap": {"bar": "missed, with an error in a change of 23%, against a bar of 9% and 39% for predicting no change", "least_change_taken_as_resolved": "26%"}, "mean bond length": {"bar": "missed, with an error in a change of 2.7% among films, against a bar of 2% and 22% for predicting no change", "least_change_taken_as_resolved": "4%"}, "mean coordination number": {"bar": "missed, with an error in a change of 13% (15% among films), against a bar of 10% and 69% for predicting no change", "least_change_taken_as_resolved": "17%"}}}, "atoms_in_the_cell": {"Al": 22, "O": 60, "Si": 10, "Zn": 7}, "density_g_per_cm3": 3.19, "youngs_modulus_gpa": 113.958, "mean_coordination": 4.282, "mean_bond_length_angstrom": 1.782, "formation_energy_ev_per_atom": -2.896, "static_dielectric_constant": 6.919, "refractive_index": 1.641, "tauc_gap_ev": 4.577, "bulk_modulus_gpa": 86.418, "shear_modulus_gpa": 44.507, "electronic_dielectric_constant": 2.652, "hse06_gap_between_levels_at_gamma_ev": 4.636, "failures": [], "structure_from_the_learned_potential": {"cubic_cell_side_angstrom": 10.61, "positions_angstrom": {"Al": [[7.164, 4.357, 3.484], [5.335, 4.482, 8.355], [3.09, 6.138, 1.735], [6.696, 1.094, 4.428], [5.914, 4.915, 0.599], [8.903, 8.822, 1.707], [2.837, 6.356, 9.6], [7.717, 6.44, 7.289], [1.05, 10.373, 0.35], [4.708, 2.016, 10.006], [4.469, 3.13, 5.534], [2.336, 3.214, 1.013], [9.349, 9.114, 9.606], [5.465, 1.426, 7.385], [3.911, 6.859, 7.059], [4.767, 8.007, 0.518], [0.788, 5.208, 0.363], [10.127, 2.529, 10.284], [10.0, 5.893, 2.382], [1.357, 8.83, 5.485], [8.259, 6.831, 4.247], [2.28, 1.318, 9.041]], "O": [[2.811, 2.801, 5.197], [7.037, 2.078, 8.284], [4.267, 5.885, 8.562], [2.601, 3.213, 2.679], [3.003, 7.488, 0.434], [1.79, 9.713, 6.929], [1.737, 10.549, 1.928], [9.636, 5.587, 0.584], [9.302, 7.43, 2.753], [0.595, 3.468, 0.707], [8.489, 6.101, 5.812], [5.357, 8.709, 9.698], [8.343, 10.449, 9.243], [8.469, 2.028, 0.034], [10.188, 9.484, 0.537], [2.965, 5.654, 6.185], [5.239, 3.728, 9.996], [2.823, 8.911, 4.524], [3.069, 1.983, 0.047], [2.799, 4.863, 0.449], [0.609, 1.199, 10.058], [8.281, 0.529, 5.076], [0.026, 9.788, 4.867], [1.157, 4.707, 4.412], [9.903, 3.528, 8.866], [3.787, 6.231, 3.338], [5.439, 1.588, 5.571], [7.185, 5.555, 10.28], [9.668, 2.812, 6.538], [0.839, 7.122, 5.823], [8.199, 8.51, 4.8], [4.502, 8.55, 7.216], [1.504, 2.413, 7.892], [8.863, 5.016, 3.365], [6.501, 3.915, 1.888], [6.612, 6.162, 3.628], [6.858, 4.933, 7.644], [0.462, 2.206, 3.912], [4.656, 9.268, 1.84], [0.629, 4.827, 6.971], [0.085, 8.581, 8.587], [8.537, 7.865, 10.574], [5.079, 6.836, 5.602], [4.993, 6.311, 1.052], [7.014, 7.923, 7.81], [7.148, 9.018, 1.811], [4.051, 1.27, 8.545], [6.323, 0.859, 2.631], [4.813, 3.264, 7.243], [2.476, 7.576, 8.262], [1.132, 6.001, 1.946], [6.139, 1.118, 10.504], [1.161, 5.844, 9.44], [9.252, 10.188, 2.88], [6.109, 10.433, 7.696], [5.308, 4.318, 4.517], [9.001, 6.269, 8.594], [2.134, 10.028, 9.523], [5.835, 9.819, 4.191], [7.526, 2.725, 4.073]], "Si": [[1.445, 5.59, 5.742], [1.675, 8.995, 8.328], [9.02, 9.814, 4.493], [1.775, 3.202, 4.053], [8.556, 6.296, 10.164], [0.244, 3.32, 7.534], [5.805, 8.933, 8.158], [5.077, 5.936, 4.26], [7.498, 1.145, 9.558], [6.034, 9.84, 2.573]], "Zn": [[4.679, 8.862, 5.313], [8.156, 3.535, 7.564], [9.301, 2.417, 4.716], [7.093, 2.155, 1.484], [0.168, 6.592, 7.937], [2.997, 9.474, 2.78], [0.441, 0.402, 3.248]]}}, "structure_relaxed_by_dft": {"cubic_cell_side_angstrom": 10.606, "positions_angstrom": {"Al": [[7.16, 4.356, 3.484], [5.329, 4.483, 8.356], [3.075, 6.144, 1.737], [6.692, 1.096, 4.43], [5.902, 4.91, 0.602], [8.904, 8.818, 1.7], [2.839, 6.355, 9.598], [7.711, 6.443, 7.283], [1.055, 10.361, 0.35], [4.705, 2.01, 10.002], [4.457, 3.124, 5.537], [2.341, 3.215, 1.014], [9.345, 9.107, 9.6], [5.462, 1.432, 7.38], [3.908, 6.864, 7.067], [4.759, 8.005, 0.519], [0.791, 5.204, 0.355], [10.129, 2.521, 10.283], [10.003, 5.893, 2.378], [1.356, 8.83, 5.481], [8.259, 6.818, 4.24], [2.284, 1.313, 9.037]], "O": [[2.8, 2.779, 5.202], [7.033, 2.088, 8.28], [4.266, 5.886, 8.567], [2.609, 3.212, 2.681], [2.992, 7.494, 0.437], [1.786, 9.717, 6.923], [1.741, 10.537, 1.926], [9.639, 5.59, 0.585], [9.31, 7.433, 2.748], [0.598, 3.463, 0.712], [8.501, 6.106, 5.812], [5.358, 8.702, 9.696], [8.35, 10.446, 9.233], [8.469, 2.024, 0.032], [10.185, 9.476, 0.536], [2.967, 5.656, 6.188], [5.231, 3.724, 9.993], [2.823, 8.898, 4.525], [3.066, 1.985, 0.043], [2.791, 4.866, 0.447], [0.616, 1.192, 10.052], [8.278, 0.527, 5.071], [0.021, 9.773, 4.86], [1.16, 4.703, 4.411], [9.905, 3.528, 8.871], [3.782, 6.236, 3.335], [5.429, 1.587, 5.567], [7.184, 5.536, 10.285], [9.662, 2.806, 6.543], [0.841, 7.123, 5.818], [8.179, 8.502, 4.78], [4.5, 8.556, 7.213], [1.516, 2.416, 7.896], [8.852, 5.028, 3.36], [6.484, 3.911, 1.896], [6.606, 6.156, 3.636], [6.845, 4.944, 7.638], [0.456, 2.208, 3.902], [4.661, 9.267, 1.833], [0.629, 4.819, 6.964], [0.089, 8.579, 8.586], [8.534, 7.858, 10.568], [5.076, 6.834, 5.609], [4.986, 6.313, 1.048], [7.015, 7.927, 7.807], [7.153, 9.013, 1.809], [4.051, 1.264, 8.537], [6.339, 0.863, 2.63], [4.81, 3.269, 7.241], [2.484, 7.575, 8.256], [1.135, 5.997, 1.946], [6.135, 1.111, 10.497], [1.164, 5.842, 9.429], [9.249, 10.189, 2.87], [6.114, 10.44, 7.705], [5.287, 4.315, 4.518], [8.99, 6.257, 8.586], [2.145, 10.022, 9.522], [5.823, 9.828, 4.189], [7.517, 2.735, 4.096]], "Si": [[1.445, 5.589, 5.743], [1.68, 8.992, 8.323], [9.012, 9.804, 4.485], [1.773, 3.197, 4.052], [8.551, 6.286, 10.158], [0.248, 3.315, 7.534], [5.805, 8.937, 8.158], [5.068, 5.935, 4.264], [7.492, 1.14, 9.548], [6.037, 9.841, 2.569]], "Zn": [[4.678, 8.863, 5.312], [8.153, 3.552, 7.572], [9.297, 2.4, 4.726], [7.101, 2.158, 1.485], [0.161, 6.592, 7.929], [3.005, 9.458, 2.779], [0.439, 0.403, 3.235]]}}, "run_times": ["melt and quench on the learned potential PET-MAD-S 1.6 (with VASP's single points, to correct its pressure), 6 runs (99 to 102 atoms): 4,680 to 6,276 s each on 4 vCPUs (AMD EPYC, Intel Xeon).", "r²SCAN+rVV10 relaxation in VASP, 6 runs (99 to 102 atoms): 518 to 688 s each on 16 vCPUs (AMD EPYC, Intel Xeon).", "r²SCAN response to a field in VASP, 4 runs (99 to 102 atoms): 630 to 1,247 s each on 16 vCPUs (AMD EPYC, Intel Xeon).", "r²SCAN+rVV10 force constants in VASP, 4 runs (99 to 102 atoms): 782 to 1,188 s each on 16 vCPUs (AMD EPYC, Intel Xeon).", "r²SCAN+rVV10 elastic constants in VASP, 6 runs (99 to 102 atoms): 1,456 to 2,334 s each on 16 vCPUs (AMD EPYC, Intel Xeon).", "HSE06 levels in VASP, 4 runs (99 to 102 atoms): 113 to 222 s each on 16 vCPUs (AMD EPYC, Intel Xeon).", "r²SCAN optical spectrum in VASP, 4 runs (99 to 102 atoms): 284 to 606 s each on 16 vCPUs (AMD EPYC, Intel Xeon)."]}